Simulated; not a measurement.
{"formula": "LaSeF", "space_group": "P6_3/mmc", "property": "point defect", "of": {"defect": "Br on Se's site"}, "method": {"name": "r²SCAN supercell at one k-point, searched from several starting structures in PBEsol, relaxed in VASP, given its energies by single points in our DFT code, corrected for its size, and set against HSE06's band edges", "program": "VASP 6.6.1 for the supercells' structures, with our DFT code for their energies, our DFT code for the band edges and the permittivity, and pydefect 0.10.1 for the correction", "known_error": "Twenty donors' levels were 0.15 eV from measured ones on average, but the seven deeper than 0.1 eV were 0.4 off and the worst 1.4; formation energies were 0.5 eV off for Schottky and Frenkel pairs, nearly all in halides, and a like calculation of neutral oxygen vacancies was 0.8 eV off. All those tests but the oxygen vacancies' had VASP's energies for the supercells, and not our DFT code's. The cells weren't relaxed again in our DFT code, which would usually change the energies only slightly."}, "notes": ["Charges from +1 to −1 were calculated, in a supercell of 48 atoms whose images lie 11.0 Å apart. There, at one mean-value k-point, away from Γ, VASP relaxed nine defect structures with PBEsol, and then, with r²SCAN, the best at each charge that the defect held. A relaxation stops, often at its first step in the second functional, once it is predicted to gain under 4 meV more in the first or 8 meV in the second, and that gain is counted. One that runs out of steps may have up to 50 meV left. The size correction (after Kumagai and Oba) uses a static permittivity of 18 to 21 by axis.", "The remaining notes are on the crystal's structure and ground state.", "The gap in r²SCAN is typically 20 to 30% too narrow, by our tests."], "caution": "Some of these results are doubtful; see the notes after them.", "structure": {"cell": {"a": 4.223, "c": 8.247}, "sites": [["La", "2c", "1/3", "2/3", 0.25], ["Se", "2a", 0, 0, 0], ["F", "2d", "1/3", "2/3", 0.75]], "relaxed_in": "r²SCAN", "starting_structure": "a calculated one from the Materials Project"}, "values": {"host_band_gap_eV": 2.63, "stable_charges": [1, 0], "further_charges_may_be_stable": true, "transition_levels": [{"charges": "+1/0", "above_valence_band_eV": 2.61, "below_conduction_band_eV": 0.02, "kind": "shallow donor"}], "formation_energy_with_fermi_level_at_valence_band_top_eV": {"+1": -2.33, "0": 0.28}, "formation_energy_with_fermi_level_in_mid_gap_eV": -1.01, "growth_for_these_energies": {"favours_the_defect": "most", "chemical_potentials_from_elements_at_0_K_eV": {"Br": -2.56, "Se": -2.94}, "in_equilibrium_with": ["solid La₂SeF₄ (structure by analogy)", "solid LaSe from the Materials Project", "solid LaBr₂F from Alexandria"]}}, "ground_state": {"method": "r²SCAN", "program": "our DFT code", "energy_above_hull_meV_per_atom": 0, "magnetic_order": "none"}, "notes_on_the_results": {"notes": ["Aligned by the mean electrostatic potential, HSE06's valence-band top lies 0.30 eV below r²SCAN's, and its conduction-band bottom 0.17 eV above r²SCAN's, whose gap is 2.16 eV with the supercell's settings. Unless it is said below, a deep level stays put while those edges move, so its depth changes by that edge's shift.", "The formation energies and levels are from single points in our DFT code with r²SCAN, at the same k-point, on the structures that VASP relaxed: the perfect cell's and the defect's at a charge of +1. The elements' energies are our DFT code's too, as the chemical potentials are. The structures, the spins, the orbitals that decide which states count and the band masses are VASP's. So are r²SCAN's own gap and band edges above.", "The level (+1/0) is shallow: no deeper state of its electron was found by a search that began in PBEsol, and a hydrogen-like model with a calculated band mass of 0.45 free-electron masses binds it by roughly 0.018 eV.", "At a charge of +1, it has 6 F at 3.13 Å, 6 La at 3.29 Å and 8 Se at 4.14 to 4.20 Å, where Se had 6 La at 3.19 Å, 6 F at 3.19 Å and 8 Se at 4.12 to 4.22 Å.", "Much of the conduction-band bottom lies on La, whose 4f levels r²SCAN misplaces, so the defect's levels are less sure than usual. At a charge of −1 the extra electrons spread widely from each of the search's usual starting structures that settled in PBEsol, whose conduction band lies too low. So three distorted starting structures were relaxed again at a k-point where that band lies 0.34 eV higher. None gave a settled structure with those electrons localised in the gap. A DX centre isn't ruled out.", "Br₂ and F₂ are taken as no richer than at 1000 K and 1 bar, and all else is at 0 K. With the Fermi level less than 2.33 eV above the valence-band top its energy is below zero, so it would form until it had pushed the Fermi level back.", "Only the nearest neighbours are listed, so longer bonds may be left out. HSE06 often makes so wide a gap too narrow, by a few tenths of an eV or, in the widest, by over 2 eV, so levels may lie further from one edge or both than is given, and one just inside the true gap may be missed. The edges' error also passes into the formation energies of charged states, and of those with a shallow or localised carrier.", "The remaining notes are on the crystal's structure and ground state.", "Only estimates put some other structures of this formula higher, so one may still be lower. They rest partly on a stored DFT result in our DFT code's r²SCAN+D4, shifted by a fit to the scale of our DFT code's r²SCAN, and partly on structures that a learned potential relaxed, and DFT didn't."]}, "run_times": {"this_property": ["Our DFT code, r²SCAN single point, 3 runs: from 6 s (6 atoms, 108 k-points) to 52 s (48 atoms, 1 k-point, charged cell) on 4 vCPUs, summing to 64 s.", "Our DFT code, HSE06 single point (6 atoms, 108 k-points): 20 s on 16 vCPUs (AMD EPYC).", "Our DFT code, r²SCAN single point with band energies (6 atoms, 196 k-points, bands at 4 k-points): 6 s on 4 vCPUs (AMD EPYC).", "Our DFT code, r²SCAN DFPT Γ-point phonons, permittivity and Born charges with their ground state (6 atoms, 196 k-points, further k-points of its own for the field's response): 24 s on 16 vCPUs (AMD EPYC).", "pydefect, finite-size charge corrections, 9 runs: 2 to 3 s each on 4 vCPUs, summing to 22 s.", "Its runs, timed or not, include those on the perfect crystal, and any on an element, but not those behind its hull of competing phases."]}}